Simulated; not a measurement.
{"formula": "ErBi2O4Cl", "space_group": "P4/mmm", "property": "point defect", "of": {"defect": "Mg on Er's site"}, "method": {"name": "r²SCAN supercell at one k-point, searched from several starting structures in PBEsol, corrected for its size, and set against HSE06's band edges", "program": "VASP 6.6.1, with our DFT code for the band edges and the permittivity, and pydefect 0.10.1 for the correction", "known_error": "Twenty-four acceptors' levels were 0.26 eV from measured ones on average, and mostly too deep, and localised holes were up to 0.8 eV too deep; formation energies were 0.5 eV off for Schottky and Frenkel pairs, nearly all in halides, and a like calculation of neutral oxygen vacancies was 0.8 eV off."}, "notes": ["Charges from +3 to −1 were calculated, in a supercell of 64 atoms whose images lie 10.9 Å apart. There, at one mean-value k-point, away from Γ, VASP relaxed 15 defect structures with PBEsol, and then, with r²SCAN, the best at each charge that the defect held. A relaxation stops, often at its first step in the second functional, once it is predicted to gain under 4 meV more in the first or 8 meV in the second, and that gain is counted. One that runs out of steps may have up to 50 meV left. The size correction (after Kumagai and Oba) uses a static permittivity of 17 to 27 by axis.", "The remaining notes are on the crystal's structure and ground state.", "Er is calculated as trivalent, with its 4f electrons held in the core, so their moment and levels are left out. Its PAW file is pslibrary's, regenerated with an added f projector that was set by agreement with VASP.", "The gap in r²SCAN is typically 20 to 30% too narrow, by our tests.", "With spin–orbit coupling a gap in r²SCAN is usually too narrow, so it needn't be nearer the real one than the gap without.", "The ground state's values with spin–orbit coupling are our DFT code's without it, plus the changes that VASP finds in r²SCAN, since our DFT code can't add it with our PAW files that hold 4f electrons in the core."], "caution": "Some of these results are doubtful; see the notes after them.", "values": {"host_band_gap_eV": 2.45, "stable_charges": [1, 0, -1], "transition_levels": [{"charges": "+1/0", "above_valence_band_eV": null, "below_conduction_band_eV": null}, {"charges": "0/-1", "above_valence_band_eV": 0.54, "below_conduction_band_eV": 1.91, "kind": "hole localised at the defect"}], "formation_energy_with_fermi_level_at_valence_band_top_eV": {"+1": 1.81, "0": 1.89, "-1": 2.43}, "formation_energy_with_fermi_level_in_mid_gap_eV": 1.2, "growth_for_these_energies": {"favours_the_defect": "most", "chemical_potentials_from_elements_at_0_K_eV": {"Mg": -4.85, "Er": -8.87}, "in_equilibrium_with": ["O₂ gas at 1000 K and 1 bar", "solid Bi₄O₅Cl₂ (structure by analogy)", "solid MgO from the Materials Project"]}, "unpaired_electrons_outside_4f_shells": {"+1": 0, "0": 1, "-1": 0}, "capture_of_a_carrier": {"charge_before": 0, "captures": "electron", "zero_phonon_line_eV": 1.91, "relaxation_energy_eV": 0.93, "mean_phonon_energy_meV": 40, "huang_rhys_factor": 23.2, "classical_barrier_to_nonradiative_capture_eV": 0.26, "emission_peak_if_radiative_eV": 0.98, "emission_width_at_300_K_eV": 0.56}}, "structure": {"cell": {"a": 3.84, "c": 8.956}, "sites": [["Er", "1a", 0, 0, 0], ["Bi", "2h", 0.5, 0.5, 0.2761], ["O", "4i", 0, 0.5, 0.1513], ["Cl", "1b", 0, 0, 0.5]], "relaxed_in": "r²SCAN", "starting_structure": "a measured one from the Crystallography Open Database"}, "ground_state": {"method": "r²SCAN", "program": "our DFT code", "energy_above_hull_meV_per_atom": 0, "magnetic_order_without_4f_moments": "none"}, "notes_on_the_results": {"notes": ["Aligned by the mean electrostatic potential, HSE06's valence-band top lies 0.45 eV below r²SCAN's, and its conduction-band bottom 0.14 eV above r²SCAN's, whose gap is 1.86 eV with the supercell's settings. These values leave out spin–orbit coupling, which narrows the ground state's gap by 0.16 eV. The 4f electrons of Er are held in the core, so any band edge, level or trapping that they would bring is left out. Unless it is said below, a deep level stays put while those edges move, so its depth changes by that edge's shift.", "The level (+1/0) isn't settled, since if the localised hole comes out too deep, it comes out too near the valence band. The crossing (+1/−1) doesn't depend on that, and lies 0.31 eV above the valence-band top. At the level (0/−1) the hole is localised on a single O (one with 2 Bi, 1 Er and 1 Mg neighbours). Its energy is taken from the orbital that it empties, in the distorted cell with that orbital filled, since r²SCAN would spread it out, and moves with the valence-band top from r²SCAN to HSE06.", "At a charge of −1, it has 8 O at 2.32 to 2.35 Å, where Er had 8 O at 2.35 Å. At a charge of +1, it has 8 O at 2.15 to 2.36 Å, where Er had 8 O at 2.35 Å, and lies 0.3 Å off the site, and two O have formed a bond of 1.54 Å. At a charge of 0 the defect has the localised hole. 63% of its orbital is on one O, with 13% in all on two more O nearby. The first O's 2 bonds to Bi, of 2.20 Å, lengthen by 0.05 Å, its bond to Mg, of 2.33 Å, lengthens by 0.49 Å, and its bond to Er, of 2.34 Å, lengthens by 0.09 Å. The O moves 0.29 Å relative to those neighbours.", "At a charge of 0 the defect can capture an electron from the conduction-band bottom, which frees 1.91 eV. The atoms then move, by 4.8 amu^½ Å in mass-weighted distance, and give 0.93 eV to phonons, so the emission peaks at 0.98 eV. Of that relaxation, 0.29 eV is the correction for the cell's size, mostly for the ions' polarisation beyond it. The motion and its forces are only those within the cell. By the forces that set off that motion, the phonons' mean energy is 40 meV, and so the Huang–Rhys factor is 23. That makes the band 0.46 eV wide at half its height in the cold, and 0.56 eV at 300 K. The two states' parabolas cross 0.26 eV up, which is the classical barrier to capture without light. Any error in HSE06's gap passes into these energies. Stiff modes rule the phonons' mean energy, so the Huang–Rhys factor is a lower bound. In our tests in GaN, this method's emission peaks were 0.15 to 0.9 eV too low.", "These further numbers aren't settled. A state at a charge of +2 isn't counted, since this method can't put a further, loosely held hole on the same footing as the trapped first one. If it is counted, then by r²SCAN's own states, at +3, +2, +1, 0 and −1, without the trapped one, (+2/+1) lies 0.08 eV above the valence-band top. A carrier in a wide orbital is counted from its band edge there, and moves with it from r²SCAN to HSE06. The energy of so spread a hole depends on the cell. At its one k-point, the perfect crystal's highest filled level lies 0.14 eV below the valence-band top.", "Whether the perfect crystal traps a hole as deeply isn't known.", "These numbers aren't settled, and are only for information. Counted from the valence-band top, the runs put the level (+1/0) at 0.07 eV.", "Cl₂ and O₂ are taken as no richer than at 1000 K and 1 bar, and all else is at 0 K. With the Fermi level less than 0.02 eV below the conduction-band bottom its energy is below zero, so it would form until it had pushed the Fermi level back.", "The charge 0 is stable by only 0.23 eV, which is within this method's error, so it may not be stable at all. This Mg has no valence electron left to give once the defect's charge is −1, so at +1 the further holes are on the host's atoms. Only the nearest neighbours are listed, so longer bonds may be left out. In such a compound of Bi, HSE06's gap may be too wide as well as too narrow, and the levels' depths err with it. The edges' error also passes into the formation energies of charged states, and of those with a shallow or localised carrier.", "The remaining notes are on the crystal's structure and ground state.", "The ground state's band edges weren't searched for again with spin–orbit coupling, so its gap with that may be too wide."]}, "run_times": {"this_property": ["Our DFT code, r²SCAN single point, 2 runs (8 atoms): 7 s (72 k-points) and 8 s (294 k-points) on 4 vCPUs (AMD EPYC).", "Our DFT code, HSE06 single point with band energies (8 atoms, 72 k-points, bands at 2 k-points): 31 s on 16 vCPUs (AMD EPYC).", "Our DFT code, r²SCAN single point with band energies (8 atoms, 128 k-points, bands at 4 k-points): 10 s on 4 vCPUs (AMD EPYC).", "Our DFT code, r²SCAN DFPT Γ-point phonons, permittivity and Born charges with their ground state (8 atoms, 100 k-points, 400-point k-mesh for the field's response in a reduced basis, 1,176-point k-mesh for the sum of the electric susceptibility): 99 s on 16 vCPUs (AMD EPYC).", "pydefect, finite-size charge corrections, 22 runs: 2 to 3 s each on 4 vCPUs (AMD EPYC), summing to 50 s.", "Its runs, timed or not, include those on the perfect crystal, and any on an element, but not those behind its hull of competing phases."]}}